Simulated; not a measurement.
{"material": "V(110) on MgO(110) (rock salt structure)", "family": "metal films on oxides and halides", "design": {"metal": "V(110)", "substrate": "MgO(110)"}, "interface": "V(110) on MgO(110) (rock salt structure)", "metal_structure": "bcc", "model": "A clean film on a clean face, at 0 K. It is strained to a common cell with at least six of its atoms to a layer, and never to a smaller one or a multiple of that, even where the two lattices match, so it usually meets the face at many different sites. The work of adhesion is the work to part them, or twice the metal's surface energy if that is less. The contact angle follows from it by the Young–Dupré equation.", "method": "r²SCAN+rVV10 with PAW at 450 eV, in the DFT code. The learned potential PET-MAD searched for the face's reconstruction and the film's placing, and DFT relaxed the lowest that it found, with the ceramic's lower half held and the film's outer layers rigid. There is no dipole correction. Each material's crystal and surface energy, and an insulator's band edges, were calculated once beforehand, and aren't among this design's timed runs.", "check_against_measurements": {"summary": "The work of adhesion was compared with published wetting, mostly read at second hand (Harding 1970, Ogino 1973, Li 1992, Gladkikh 2015, and others). Nearly all is of liquid drops, whose works were divided by 0.78, the median ratio of the liquids' measured tensions to the calculated surface energies. On 46 pairs, changes were 0.73 J/m² off, against 0.84 for predicting none, but changes of substrate alone were no better than predicting none, and Fe, Co and Ni on silica came out about 1 J/m² too low. So the least change is supported only for a change of metal. A single contact angle, fitted to all pairs, does better, at 0.60. Pairs that reacted in the laboratory were left out, though some are allowed here, such as Ti on MgO. The angle was not scored, and the height and the barrier are unchecked. Three pairs that were found later, on Y₂O₃ and BaTiO₃, were missed by 0.4 to 0.6 J/m², and leave those figures nearly as they are. Only 16 of the listed crystals were compared, so the rest are unchecked, as are films of Sb, Bi and compounds.", "properties": {"work of adhesion": {"bar": "missed, with an error in a change of 0.73 J/m² where at most 0.45 was allowed, and 73% of signs right where 80% were needed", "least_change_taken_as_resolved": "0.8 J/m²"}}, "failed": {"a work of adhesion's change between two substrates": "an error in a change of 0.68 J/m², against a bar of 0.45 and 0.60 for predicting no change"}}, "work_of_adhesion_J_per_m2": 3.02, "work_to_part_J_per_m2": 3.02, "work_to_part_before_sides_relax_J_per_m2": 3.96, "work_to_part_by_PET_MAD_J_per_m2": 2.66, "given_back_as_sides_relax_J_per_m2": {"film": 0.86, "ceramic": 0.09}, "contact_angle_degrees": 88, "metal_surface_energy_J_per_m2": 2.92, "ceramic_surface_energy_mean_of_both_faces_J_per_m2": 2.67, "first_layer_above_highest_ceramic_atom_angstrom": 2.24, "first_layer_to_nearest_ceramic_atom": {"V–O": {"least_angstrom": 1.94, "mean_angstrom": 2.72, "film_atoms": 6, "film_atoms_near_the_least": 3, "near_means_within_angstrom": 0.35}, "V–Mg": {"least_angstrom": 2.75, "mean_angstrom": 2.86, "film_atoms": 6, "film_atoms_near_the_least": 6, "near_means_within_angstrom": 0.35}}, "in_the_top_angstrom_of_a_cell_of_the_bare_face": "1 O and 1 Mg", "area_angstrom2": 37.3, "film_principal_strains": [-0.0031, -0.0031], "angle_as_laid_between_film_shortest_in_plane_bond_and_face_shortest_repeat_degrees": 15.8, "k_mesh": [5, 4, 1], "electron_barrier_with_HSE06_edges_eV": 2.28, "ceramic_HSE06_gap_on_its_mesh_eV": 6.61, "barrier_range_over_the_middle_atoms_eV": 0.29, "barrier_definition": "The bulk's HSE06 conduction edge, lined up on the electrostatic potential at the slab's middle atoms, less the slab's r²SCAN+rVV10 Fermi level. The range is the span of those atoms' line-ups. That span is between single sites of a thin, relaxed slab, and isn't the mean's error. In 173 test designs the innermost atoms alone moved the mean by at most about 0.25 eV.", "bulk_HSE06_and_r2SCAN_edges_seconds_on_16_CPUs": 3, "structure_relaxed_by_PET_MAD": {"cell_angstrom": [[2.966, 4.195, 0.0], [-5.933, 4.195, 0.0], [0.0, 0.0, 27.067]], "elements": ["O", "O", "O", "Mg", "Mg", "Mg", "O", "O", "O", "Mg", "Mg", "Mg", "O", "O", "O", "Mg", "Mg", "Mg", "O", "O", "O", "Mg", "Mg", "Mg", "O", "O", "O", "Mg", "Mg", "Mg", "O", "O", "O", "Mg", "Mg", "Mg", "V", "V", "V", "V", "V", "V", "V", "V", "V", "V", "V", "V", "V", "V", "V", "V", "V", "V", "V", "V", "V", "V", "V", "V"], "positions_angstrom": [[-2.969, 6.295, 5.5], [-0.003, 2.1, 5.5], [-2.969, 2.1, 5.5], [-2.969, 4.195, 5.569], [2.964, 4.195, 5.569], [-0.002, 4.195, 5.569], [-1.485, 4.196, 6.916], [-4.452, 4.196, 6.916], [1.481, 4.196, 6.916], [-1.484, 6.293, 6.87], [1.482, 2.097, 6.87], [-1.484, 2.097, 6.87], [-2.966, 6.293, 8.44], [-0.0, 2.098, 8.44], [-2.966, 2.098, 8.44], [-2.966, 4.195, 8.44], [0.0, 0.0, 8.44], [-0.0, 4.195, 8.44], [-1.486, 4.192, 9.92], [-4.449, 4.195, 9.925], [1.487, 4.198, 9.919], [-1.485, 6.289, 9.886], [1.485, 2.101, 9.886], [-1.483, 2.097, 9.875], [-2.966, 6.293, 11.426], [0.015, 2.107, 11.41], [-0.012, 6.285, 11.411], [-2.978, 4.192, 11.422], [2.979, 4.197, 11.422], [0.001, 4.196, 11.419], [-1.504, 4.157, 12.817], [-4.45, 4.196, 12.856], [1.504, 4.235, 12.814], [-1.484, 6.261, 12.855], [1.486, 2.126, 12.854], [-1.48, 2.099, 12.796], [-0.137, 5.997, 15.434], [1.272, 8.234, 14.731], [-1.487, 8.39, 14.766], [-4.25, 8.543, 14.727], [-2.969, 6.295, 15.372], [-2.839, 10.783, 15.432], [-0.006, 4.2, 17.278], [1.479, 6.297, 17.325], [-1.059, 7.046, 17.342], [-3.525, 7.708, 17.238], [0.549, 9.089, 17.242], [-1.914, 9.746, 17.347], [-0.5, 5.598, 19.462], [0.983, 7.696, 19.462], [-1.489, 8.395, 19.462], [-3.961, 9.094, 19.462], [-2.972, 6.297, 19.462], [-2.478, 11.192, 19.462], [-0.006, 4.2, 21.567], [1.477, 6.297, 21.567], [-0.995, 6.996, 21.567], [-3.467, 7.696, 21.567], [0.488, 9.094, 21.567], [-1.984, 9.793, 21.567]]}, "structure_relaxed_by_DFT": {"cell_angstrom": [[2.966, 4.195, 0.0], [-5.933, 4.195, 0.0], [0.0, 0.0, 27.067]], "elements": ["O", "O", "O", "Mg", "Mg", "Mg", "O", "O", "O", "Mg", "Mg", "Mg", "O", "O", "O", "Mg", "Mg", "Mg", "O", "O", "O", "Mg", "Mg", "Mg", "O", "O", "O", "Mg", "Mg", "Mg", "O", "O", "O", "Mg", "Mg", "Mg", "V", "V", "V", "V", "V", "V", "V", "V", "V", "V", "V", "V", "V", "V", "V", "V", "V", "V", "V", "V", "V", "V", "V", "V"], "positions_angstrom": [[-2.969, 6.295, 5.5], [-0.003, 2.1, 5.5], [-2.969, 2.1, 5.5], [-2.969, 4.195, 5.569], [2.964, 4.195, 5.569], [-0.002, 4.195, 5.569], [-1.485, 4.196, 6.916], [-4.452, 4.196, 6.916], [1.481, 4.196, 6.916], [-1.484, 6.293, 6.87], [1.482, 2.097, 6.87], [-1.484, 2.097, 6.87], [-2.966, 6.293, 8.44], [0.0, 2.098, 8.44], [-2.966, 2.098, 8.44], [-2.966, 4.195, 8.44], [0.0, 0.0, 8.44], [0.0, 4.195, 8.44], [-1.487, 4.19, 9.909], [-4.45, 4.195, 9.906], [1.486, 4.2, 9.909], [-1.486, 6.288, 9.889], [1.486, 2.102, 9.889], [-1.484, 2.097, 9.879], [-2.967, 6.292, 11.403], [0.014, 2.113, 11.396], [-0.016, 6.277, 11.396], [-2.982, 4.19, 11.405], [2.98, 4.199, 11.405], [-0.001, 4.195, 11.418], [-1.516, 4.15, 12.816], [-4.451, 4.194, 12.81], [1.514, 4.239, 12.815], [-1.495, 6.266, 12.84], [1.492, 2.124, 12.84], [-1.485, 2.097, 12.776], [-0.184, 5.886, 15.431], [1.119, 8.19, 14.736], [-1.486, 8.39, 14.748], [-4.09, 8.588, 14.735], [-2.968, 6.292, 15.387], [-2.787, 10.889, 15.432], [-0.003, 4.195, 17.271], [1.481, 6.294, 17.238], [-1.027, 7.019, 17.282], [-3.496, 7.701, 17.244], [0.525, 9.083, 17.245], [-1.944, 9.764, 17.285], [-0.498, 5.595, 19.335], [0.986, 7.693, 19.335], [-1.486, 8.392, 19.335], [-3.958, 9.091, 19.335], [-2.97, 6.295, 19.335], [-2.475, 11.189, 19.335], [-0.003, 4.197, 21.439], [1.48, 6.295, 21.439], [-0.992, 6.994, 21.439], [-3.464, 7.693, 21.439], [0.491, 9.091, 21.439], [-1.981, 9.791, 21.439]]}, "run_times": ["search of a film's placings with PET-MAD (60 atoms): 51 s on 16 vCPUs (AMD EPYC).", "r²SCAN+rVV10 relaxation of a slab, 5 runs (24 to 60 atoms): 25 to 142 s each on 16 vCPUs (AMD EPYC, Intel Xeon).", "r²SCAN+rVV10 levels of a slab (60 atoms): 44 s on 16 vCPUs (AMD EPYC)."]}